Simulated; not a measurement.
{"formula": "MnGaGe", "space_group": "P4/nmm", "property": "dilute substitutional solute", "of": {"solute": "Ti"}, "method": {"name": "r²SCAN supercell, relaxed in a fixed cell and corrected for its strain", "program": "dft", "known_error": "In pure non-magnetic metals, plain r²SCAN missed 22 measured heats of solution by 0.13 eV on average and up to 0.5, 32 changes of volume by 0.6 Å³ and up to 3.8, with transition metals' the worst, and 18 bindings with a vacancy by 0.07 eV and up to 0.2, and all three heats at saturation were 0.3 to 0.7 eV too high; no compound was checked; no magnet was checked in this functional."}, "notes": ["One atom of Ti took the place of one of Mn or Ga or Ge in an antiferromagnetic supercell of 48 atoms that repeats every 10.0 Å, and the atoms were relaxed in the fixed cell. Each of three unlike sites was calculated.", "The remaining notes are on the crystal's structure and ground state.", "r²SCAN can give a metal moments that are too large, or that the real one lacks, and can choose the wrong order.", "r²SCAN's large moments on Mn made several metals' volumes over 5% too large in our tests."], "values": {"replaces": "Mn", "heat_of_solution_from_its_element_eV": -1.27, "chemical_potential_of_the_replaced_atom_for_that_heat_from_its_element_eV": -0.4, "heat_of_solution_at_saturation_eV": 0.09, "change_of_volume_Å3_per_solute_atom": 2.9, "solute_moment_μB": 0.3}, "structure": {"origin_choice": 2, "cell": {"a": 4.055, "c": 5.904}, "sites": [["Mn", "2a", 0.75, 0.25, 0], ["Ga", "2c", 0.25, 0.25, 0.2995], ["Ge", "2c", 0.25, 0.25, 0.7227]], "relaxed_in": "r²SCAN", "starting_structure": "a calculated one from the Materials Project"}, "ground_state": {"method": "r²SCAN", "program": "dft", "energy_above_hull_meV_per_atom": 41, "magnetic_order": "antiferromagnetic"}, "notes_on_the_results": {"notes": ["Its heat of solution on Mn is −1.27 eV, counted from ω-Ti (space group P6/mmm, lower in r²SCAN than its usual form), so dissolving it gives off heat. By these energies the host lies above a mixture of other phases, and so can't grow in equilibrium. The conditions that those would set stand in for its growth, and of them the one that favours the solute most is taken, with a chemical potential, counted from the element at 0 K, of −0.40 eV for Mn, in equilibrium with solid MnGa from the Materials Project and solid MnGa₄ from the Materials Project. The heat would be −0.23 eV on Ga and 1.03 eV on Ge, in the growth that favours each. So those differences needn't be site preferences. The Ti prefers the site of Mn to that of Ga by 1.13 eV where the host is grown poorest in Mn or Ge, and the site of Mn to that of Ga by 0.96 eV where it is poorest in Ga. At saturation the heat on Mn is 0.09 eV, with chemical potentials, counted from the elements at 0 K, of −1.35 eV for Ti and −0.39 eV for Mn, in equilibrium with elemental Ge, solid MnGa from the Materials Project, solid TiGa₃ from the Materials Project and solid TiMnGe from the Materials Project. The higher the heat at saturation, the less dissolves. The host lies 41 meV per atom above its competing phases of other formulas, and is taken as level with them for the chemical potentials, which is a convention: setting them by the host and some of those phases could move a heat by many times that much.", "With the Ti on Mn, relaxing moves the nearest atoms: 4 Ge by 0.04 Å outwards; 4 Ga by 0.03 Å outwards; 4 Mn by 0.02 Å inwards. The Ti stays on the site, and as nearest neighbours has 4 Ge at 2.65 Å, 4 Ga at 2.72 Å and 4 Mn at 2.85 Å. By the cell's stress and the host's bulk modulus, each atom of Ti would swell the crystal by 2.9 Å³, or 18% of a mean atom's volume. The Ti has a moment of 0.30 μB. A real solute's may fluctuate or be screened, which this calculation can't show, and its size and heat depend on it. The cell has a net moment of 3.10 μB, against the solute's.", "On Ga the Ti would change the volume by +0.9 Å³, has a moment of 0.77 μB, and has 5 Ge at 2.60 to 2.80 Å and 4 Mn at 2.72 to 2.80 Å. On Ge it would change the volume by −1.9 Å³, has next to no moment, and has 5 Ga at 2.63 to 2.80 Å and 4 Mn at 2.68 Å.", "No site between the atoms was calculated. Each cell was relaxed again after the Ti had been pushed 0.3 Å off its place, so that no symmetry could hold it. That gained no more than 0.02 eV. A lower form may still have been missed. Zero-point motion and the entropy of vibrations are left out."]}, "run_times": {"this_property": ["Choice of a supercell: 3 s on 16 vCPUs (AMD EPYC).", "r²SCAN single point (6 atoms, 1,536 k-points, spin-polarised): 45 s on 4 vCPUs (AMD EPYC).", "r²SCAN single point, 2 runs (6 atoms, 1,536 k-points, spin-polarised): 36 to 40 s each on 4 vCPUs (AMD EPYC).", "r²SCAN single point, 9 runs (48 atoms, spin-polarised): from 45 s (3×3×3 k-mesh) to 4.8 min (192 k-points) on 16 vCPUs (AMD EPYC), summing to 19 min.", "r²SCAN relaxation in a fixed cell, 9 runs (48 atoms, 3×3×3 k-mesh, spin-polarised): from 46 s (4 steps) to 3.0 min (6 steps) on 16 vCPUs (AMD EPYC), summing to 16 min.", "Together these used 9.5 vCPU-hours.", "Its runs, timed or not, include those on the perfect crystal, but not any shared ones behind its elements' energies and its competing phases."]}}